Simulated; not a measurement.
{"formula": "Ba8SrAu4", "space_group": "C2/m", "property": "relaxed structure and formation energy", "method": {"name": "r²SCAN", "program": "dft", "known_error": "On alloys and other crystals with few anions or none in our tests, it missed measured formation enthalpies by 0.05 eV per atom and volumes by 1.5% on average. Its competing phases and elements may have used any of our builds. Put on one zero, their energies agreed within 0.13 meV per atom in nine of ten, but about one magnetic run in fifty ended in another state."}, "notes": ["A learned potential took the relaxation's first steps, and DFT finished it. No distortion of lower symmetry was looked for, except any that an order of spins or orbitals brings, so the crystal may be unstable against one.", "The values with spin–orbit coupling rest on a further run, with no atom moved and the spins started along c. All the others leave it out.", "The hull is built from a list of measured and predicted phases of these elements, in the same method. Most of those were relaxed by a learned potential and then loosely by DFT, which in a few left the potential's cell as it was.", "In our tests the cohesive energies of 22 transition metals missed by 0.4 eV per atom on average, and a compound carries its elements' errors in proportion.", "The states at the Fermi level are averaged over about 0.1 eV.", "A label such as Ba1 counts that element's sites, in the structure's order.", "The formation energy is relative to bcc Ba, fcc Sr (ferromagnetic in r²SCAN, unlike the real metal; the moments lower that metal by about 8 meV per Sr atom) and fcc Au.", "Our list of phases has no other structure of this formula, so none was compared."], "caution": "Some of these results are doubtful; see the notes after them.", "structure": {"cell": {"a": 23.032, "b": 4.744, "c": 15.747, "beta": 130.58}, "sites": [["Ba", "4i", 0.0404, 0, 0.7423], ["Ba", "4i", 0.2953, 0, 0.9305], ["Ba", "4i", 0.334, 0, 0.659], ["Ba", "4i", 0.3678, 0, 0.4079], ["Sr", "2a", 0, 0, 0], ["Au", "4i", 0.1458, 0, 0.4636], ["Au", "4i", 0.3334, 0, 0.1706]], "relaxed_in": "r²SCAN", "before_relaxation": {"source": "a calculated one from the Alexandria database", "space_group": "C2/m", "cell": {"a": 23.075, "b": 4.781, "c": 15.79, "beta": 130.59}, "sites": [["Ba", "4i", 0.0409, 0, 0.7428], ["Ba", "4i", 0.2966, 0, 0.9311], ["Ba", "4i", 0.3341, 0, 0.6609], ["Ba", "4i", 0.3693, 0, 0.41], ["Sr", "2a", 0, 0, 0], ["Au", "4i", 0.1456, 0, 0.4625], ["Au", "4i", 0.3326, 0, 0.1704]]}}, "values": {"formation_energy_eV_per_atom": -0.509, "energy_above_hull_meV_per_atom": 20, "cohesive_energy_eV_per_atom": 2.95, "band_gap_eV": 0.0, "states_at_fermi_level_per_eV_per_atom": 0.8, "unenhanced_sommerfeld_coefficient_mJ_per_K2_per_mol_of_atoms": 1.89, "density_g_per_cm3": 5.02, "volume_Å3_per_atom": 50.26, "magnetic_order": "ferromagnetic", "kind_of_order_is_decided_in_this_method": false, "net_moment_μB_per_formula_unit": 0.51, "formation_energy_with_spin_orbit_eV_per_atom": -0.506, "band_gap_with_spin_orbit_eV": 0.0, "states_at_fermi_level_with_spin_orbit_per_eV_per_atom": 0.76, "dimensions_of_bonding": 3, "is_polar": false, "nearest_neighbours_Å": {"Ba–Au": 3.26, "Ba–Sr": 4.72}, "neighbours": {"Ba1": "3 Au (2 at 3.28 and 1 at 3.29 Å), 11 Ba at 4.54 to 4.74 Å and 1 Sr at 4.72 Å", "Ba2 and Ba3": "3 Au at 3.28 to 3.30 Å, 9 Ba at 4.50 to 4.74 Å and 2 Sr at 4.73 Å", "Ba4": "3 Au (2 at 3.26 and 1 at 3.28 Å)", "Sr": "10 Ba (2 at 4.72 and 8 at 4.73 Å) and 2 Sr at 4.74 Å [cuboctahedron]", "Au1 and Au2": "6 Ba at 3.26 to 3.30 Å [octahedron, angles 87 to 93°]"}, "lowest_mixture_of_other_formulas": [{"formula": "Ba5SrAu3", "space_group": "P2/m", "share_of_atoms": 0.692, "formation_energy_eV_per_atom": -0.569, "structure_is_from": "Alexandria"}, {"formula": "Ba3Au", "space_group": "P6_322", "share_of_atoms": 0.308, "formation_energy_eV_per_atom": -0.436, "structure_is_from": "our own calculations"}], "energy_above_that_mixture_meV_per_atom": 20}, "notes_on_the_results": {"notes": ["The relaxed crystal is itself among the listed phases, one from Alexandria.", "The magnetic order is undecided, since no order with opposed spins was tried. DFT often gives a metal weak moments that the real one lacks, so this one's may not be real."]}, "run_times": {"relaxation_and_ground_state": ["The learned potential PET-MAD, first guess at the structure, which DFT may not use (13 atoms): 14 s on 4 vCPUs (AMD EPYC).", "r²SCAN single point (13 atoms, 24 k-points, spin-polarised): 74 s on 4 vCPUs (AMD EPYC).", "r²SCAN single point, 3 runs (13 atoms, 81 k-points, light settings): from 11 s to 43 s (spin-polarised) on 16 vCPUs (AMD EPYC), summing to 78 s.", "r²SCAN relaxation, 3 runs (13 atoms): from 48 s (180 k-points, 4 steps) to 2.5 min (180 k-points, spin-polarised, 2 steps) on 16 vCPUs (AMD EPYC), summing to 5.8 min.", "r²SCAN single point with band energies (13 atoms, 180 k-points, bands at 138 k-points, spin-polarised): 2.6 min on 16 vCPUs (AMD EPYC).", "r²SCAN single point with density of states (13 atoms, 40 k-points, 320-point k-mesh for the density of states, spin-polarised): 92 s on 16 vCPUs (AMD EPYC).", "r²SCAN+SOC single point with density of states (13 atoms, 40 k-points, 320-point k-mesh for the density of states): 4.0 min on 16 vCPUs (AMD EPYC).", "Together these used 4.1 vCPU-hours."]}}